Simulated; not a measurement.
{"formula": "LaPt4CuGa2", "space_group": "R-3m", "property": "plasma frequency and Fermi velocity", "method": {"name": "r²SCAN", "program": "The DFT code and BoltzTraP2 26.3.1", "known_error": "In our tests on 28 metals, its plasma frequencies missed the measured ones by 13% in the median and were mostly too high, most of all in the magnets Fe and FeSn, at 1.7 and 2.6 times the measured."}, "notes": ["BoltzTraP2 interpolated the bands from 169 irreducible k-points. The sums over the Fermi surface are at 300 K, without spin–orbit coupling. The plasma frequency is Drude's, unscreened. All electrons are taken to have one mean free path λ, which isn't calculated. Correlations that make electrons heavier are left out."], "values": {"plasma_frequency_eV": 4.49, "rms_fermi_velocity_1e5_m_per_s": 6.37, "resistivity_times_mean_free_path_1e-16_ohm_m2": 16.7, "lowest_plasma_frequency_eV": 3.08, "highest_plasma_frequency_eV": 5.05, "resistivity_times_mean_free_path_along_best_axis_1e-16_ohm_m2": 13.4, "resistivity_times_mean_free_path_along_worst_axis_1e-16_ohm_m2": 33.5}, "structure": {"cell": {"a": 4.251, "c": 26.755}, "sites": [["La", "3a", 0, 0, 0], ["Pt", "6c", 0, 0, 0.1345], ["Pt", "6c", 0, 0, 0.4056], ["Cu", "3b", 0, 0, 0.5], ["Ga", "6c", 0, 0, 0.2364]], "relaxed_in": "r²SCAN", "starting_structure": "a calculated one from the Alexandria database"}, "ground_state": {"method": "r²SCAN", "program": "dft", "energy_above_hull_meV_per_atom": 62, "magnetic_order": "none"}, "notes_on_the_results": {"notes": ["The plasma frequency is 5.05 eV in the ab plane and 3.08 along c, with a root mean square of 4.49. On their own k-mesh, these sums have 0.33 states per eV and atom at the Fermi level.", "The resistivity times λ is 13.4 × 10⁻¹⁶ Ω m² in the ab plane and 33.5 along c, with a harmonic mean of 16.7."]}, "run_times": {"this_property": ["r²SCAN single point with band energies (8 atoms, 392 k-points, bands at 66 k-points): 12 s on 4 vCPUs (AMD EPYC).", "r²SCAN single point with band energies, 2 runs (8 atoms, 392 k-points): 10 s (bands at 169 k-points) and 23 s (bands at 320 k-points) on 16 vCPUs (Intel Xeon).", "BoltzTraP2, band interpolation and Boltzmann transport, 2 runs (8 atoms, 4 bands): 9 s (169 irreducible k-points) and 10 s (66 irreducible k-points) on 4 vCPUs (Intel Xeon).", "Together these used 11 vCPU-minutes."]}}